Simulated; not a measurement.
{"material": "amorphous SiO₂/largely crystalline HfO₂ with an oxide layer of 50% Dy and 50% Nb", "family": "dipole layers between amorphous silica and largely crystalline hafnia", "design": {"dopant": "Dy", "codopant": "Nb", "share": 50}, "added_cations_1e14_per_cm2": {"Dy": 3.63, "Nb": 3.63}, "method": "Learned potentials made this structure. NEP89 quenched the two films, and PET-MAD relaxed them, and then, with every mass set to 25 u, melted the middle of the stack at 5000 K, held it at 3200 K for 4.5 ps, cooled it to 1400 K in 9 ps and then to 100 K, and relaxed it. r²SCAN in our DFT code at 500 eV (PAW, Γ point, dipole correction) then relaxed it for up to 12 steps, towards 0.12 eV/Å. Atoms tagged 0 stayed where the potentials put them, and those tagged 2 moved as one body. The undoped stacks' and crystalline oxides' values were calculated beforehand in our DFT code, with the same PAW files. A threshold shift is the vacuum step of a blank, which is the same stack with a layer of HfO₂, less this stack's. The learned potential is poor for open 4f shells, so it melted Y in place of Dy, and only the DFT relaxation tells the two apart. There Dy is trivalent, with its 4f electrons held in the core, so their levels are left out of the gap.", "check_against_measurements": "This method missed its check: for six elements, differences between mean shifts were 0.32 V off, where 0.25 was allowed and predicting no change gives 0.44. That supports a large change's direction, and not its size. The other quantities are unchecked. Measured with Dy alone, in other stacks: about −0.25 V from a 1 nm cap, of which an unknown share reached the interface (Van Elshocht et al., Journal of Vacuum Science and Technology B 27, 209, 2009). No measured shift was compared for Nb.", "limits": "There is no silicon channel, gate metal or fixed charge, and the layer was put at the interface by hand. The potentials have no explicit long-range electrostatics. PET-MAD's energies favour large dipoles more than r²SCAN's do, so it probably exaggerates differences between layers. The slab's free faces can set its gap. The melt's height is fixed by an assumed volume for each oxide, which the added thickness mostly repeats.", "note": "This is one small glass. Its step scatters from glass to glass by 0.6 to 1.2 V, depending on the layer, so only the mean of many is a prediction. A state's shares are as our DFT code divides it among the atoms, and another division would give other shares.", "caution": "Some of these results are doubtful; see the notes after them.", "zero_of_the_shifts": "The blank only adds HfO₂ to HfO₂, which should shift nothing, yet its vacuum step lies 0.26 ± 0.05 V from that of the stack with no layer, for an unknown cause. So the zero of these shifts is unsure by about that much, and those from the blank were mostly more negative than the measured ones.", "threshold_shift_of_all_cells_V": {"mean": -0.308, "standard_error": 0.074, "cells": 126, "mean_from_the_stack_with_no_layer": -0.041}, "r2SCAN": {"vacuum_step_hafnia_less_silica_eV": -1.421, "slab_gap_eV": 3.389, "highest_filled_state_shares": {"O": 0.96, "Si": 0.03, "Hf": 0.0, "Nb": 0.0, "Dy": 0.01}, "lowest_empty_state_shares": {"O": 0.32, "Si": 0.0, "Hf": 0.05, "Nb": 0.62, "Dy": 0.01}, "threshold_shift_V": 0.624, "largest_force_left_eV_per_angstrom": 0.117, "dopants": {"Dy": {"effective_coordination_number": 4.77, "oxygen_bond_angstrom": 2.225, "share_of_its_oxygens_on_Si": 0.32, "share_of_its_oxygens_on_Hf": 0.68}, "Nb": {"effective_coordination_number": 4.69, "oxygen_bond_angstrom": 1.919, "share_of_its_oxygens_on_Si": 0.17, "share_of_its_oxygens_on_Hf": 0.72}}, "Si_O_Si_bridges": 44, "oxygens_on_one_Si": 8, "O_O_bonds": 0}, "structure_from_the_learned_potentials": {"cell_angstrom": [10.5, 10.5, 29.0], "elements": "O Si O O Si O O O Si O O O Si Si O O Si O O Si Si Si O O O O O O O Si Si O O Si O Si Si O Si O O O O O O O Si O O Si O Si O Si O Si O O O Si O O O Si O O Si Si O O O O O O Hf O O Hf O Hf O Hf O O Hf O O O O O O Hf O O Hf Hf O O Hf O Hf O O O O O O Hf Hf Hf O Hf O Hf Hf O Hf O O O O Hf O O O Hf Hf O O Hf O O O Hf O O Hf O O O Hf O O O O O O Nb O O Dy Dy O O O O Nb Dy O O O Nb O O O Dy Nb O", "tags": "111010011110011110000000011011011100110100001000111110100110100100001011222122221211212122112121111122112111112221121122112212211222121112221221111111111111111111111111", "positions_angstrom": [[9.297, 0.67, 12.416], [10.105, 0.046, 11.182], [5.81, 5.951, 9.031], [5.727, 4.44, 7.099], [1.757, 10.175, 13.123], [9.86, 3.636, 5.699], [4.069, 10.345, 7.438], [7.436, 7.796, 10.069], [2.427, 4.005, 10.988], [7.016, 3.988, 9.568], [1.979, 9.021, 14.284], [3.89, 1.062, 5.095], [5.192, 7.603, 5.883], [6.172, 1.071, 10.541], [0.317, 6.168, 10.025], [3.007, 6.35, 9.144], [1.521, 5.756, 8.988], [2.062, 2.992, 5.448], [9.553, 6.292, 5.857], [6.739, 4.906, 8.257], [4.602, 10.347, 5.892], [10.162, 10.208, 6.325], [0.714, 2.523, 7.635], [4.682, 3.587, 5.011], [3.867, 2.398, 7.354], [3.526, 0.552, 16.329], [2.434, 2.476, 11.521], [0.279, 1.008, 5.528], [8.911, 2.361, 8.697], [8.48, 8.635, 9.171], [3.622, 2.554, 5.734], [9.485, 5.915, 12.322], [5.005, 1.687, 11.491], [6.035, 8.39, 10.721], [6.201, 0.14, 6.06], [4.479, 6.776, 8.727], [8.718, 5.114, 13.516], [0.232, 1.21, 10.169], [4.22, 1.172, 8.38], [3.274, 0.911, 9.68], [7.399, 4.626, 5.123], [4.439, 8.884, 5.185], [8.222, 4.952, 7.57], [5.248, 6.187, 5.089], [5.719, 1.352, 8.987], [1.017, 6.368, 7.565], [5.783, 4.693, 5.506], [9.318, 7.638, 8.193], [9.29, 5.935, 14.838], [10.359, 5.15, 11.21], [3.149, 0.143, 12.418], [3.451, 1.272, 11.277], [1.221, 4.633, 11.903], [8.778, 4.847, 6.024], [6.268, 10.0, 10.853], [7.301, 9.563, 6.563], [8.658, 9.953, 5.784], [1.808, 4.198, 9.437], [10.009, 2.902, 16.567], [10.303, 7.266, 6.949], [7.535, 1.879, 10.866], [10.142, 0.188, 7.879], [4.367, 7.405, 7.254], [8.256, 3.042, 9.998], [7.586, 9.566, 8.165], [0.325, 8.695, 6.295], [10.347, 1.604, 8.647], [0.586, 2.57, 6.02], [9.39, 3.911, 10.748], [6.732, 8.081, 6.16], [9.34, 9.507, 10.213], [0.826, 9.719, 11.893], [8.812, 9.478, 21.974], [5.313, 6.755, 22.174], [1.814, 8.23, 23.559], [7.133, 8.209, 19.92], [3.555, 1.834, 23.983], [0.059, 0.393, 22.453], [5.306, 4.226, 21.977], [0.06, 5.642, 22.46], [0.047, 2.881, 19.876], [5.315, 8.229, 23.564], [3.638, 5.386, 20.316], [7.477, 0.263, 15.53], [7.061, 0.391, 22.46], [1.121, 0.799, 14.163], [7.058, 1.831, 23.988], [4.835, 7.973, 18.626], [0.063, 9.525, 23.927], [1.811, 6.755, 22.172], [5.342, 5.341, 18.282], [8.805, 4.109, 19.869], [1.809, 1.506, 22.167], [0.002, 8.127, 20.15], [8.807, 2.978, 23.564], [1.837, 3.858, 19.829], [2.113, 7.715, 18.965], [8.584, 0.1, 18.297], [3.673, 2.232, 17.551], [3.768, 3.714, 16.332], [1.807, 2.977, 23.561], [7.066, 9.525, 23.937], [1.712, 6.319, 14.24], [6.983, 2.798, 20.288], [3.562, 7.085, 23.983], [1.439, 10.468, 18.126], [3.653, 2.89, 19.595], [5.358, 4.092, 19.841], [1.681, 9.444, 19.84], [3.576, 6.41, 18.414], [0.059, 1.83, 23.984], [3.56, 5.642, 22.458], [8.812, 6.756, 22.172], [1.621, 10.266, 16.004], [10.456, 1.5, 18.3], [8.81, 1.508, 22.171], [8.665, 9.363, 16.473], [10.487, 0.222, 20.228], [3.565, 9.528, 23.935], [0.064, 7.083, 23.988], [3.554, 10.252, 20.262], [8.861, 9.246, 19.856], [5.318, 9.476, 21.978], [5.311, 1.504, 22.174], [7.08, 5.345, 20.304], [8.814, 8.229, 23.561], [7.06, 5.641, 22.462], [0.062, 5.382, 20.341], [1.587, 3.869, 15.011], [3.56, 0.392, 22.457], [7.05, 4.274, 23.938], [1.817, 9.476, 21.974], [1.122, 8.391, 16.554], [5.307, 2.979, 23.563], [7.056, 0.215, 20.353], [10.216, 0.404, 16.317], [5.397, 9.402, 19.831], [8.801, 4.228, 21.98], [7.064, 7.081, 23.989], [1.807, 4.226, 21.978], [0.194, 6.632, 18.694], [0.052, 4.273, 23.934], [3.556, 4.276, 23.935], [8.938, 5.432, 18.374], [9.424, 3.658, 14.016], [7.208, 4.862, 13.221], [9.575, 8.665, 14.802], [10.46, 4.356, 15.628], [4.375, 5.23, 13.921], [0.39, 6.042, 16.584], [9.378, 1.361, 14.368], [5.575, 9.878, 16.103], [4.808, 8.078, 9.691], [3.523, 6.535, 16.393], [9.16, 8.047, 18.041], [3.87, 4.633, 11.11], [7.062, 1.53, 18.857], [7.079, 6.754, 18.305], [1.738, 2.51, 18.033], [8.562, 2.575, 18.42], [6.92, 8.312, 16.582], [0.486, 7.409, 15.102], [5.739, 0.089, 18.164], [5.688, 2.639, 18.111], [5.765, 7.634, 12.098], [5.524, 5.523, 12.093], [3.146, 5.173, 15.179], [1.818, 5.224, 18.424]]}, "structure_after_r2SCAN": {"cell_angstrom": [10.5, 10.5, 29.0], "elements": "O Si O O Si O O O Si O O O Si Si O O Si O O Si Si Si O O O O O O O Si Si O O Si O Si Si O Si O O O O O O O Si O O Si O Si O Si O Si O O O Si O O O Si O O Si Si O O O O O O Hf O O Hf O Hf O Hf O O Hf O O O O O O Hf O O Hf Hf O O Hf O Hf O O O O O O Hf Hf Hf O Hf O Hf Hf O Hf O O O O Hf O O O Hf Hf O O Hf O O O Hf O O Hf O O O Hf O O O O O O Nb O O Dy Dy O O O O Nb Dy O O O Nb O O O Dy Nb O", "tags": "111010011110011110000000011011011100110100001000111110100110100100001011222122221211212122112121111122112111112221121122112212211222121112221221111111111111111111111111", "positions_angstrom": [[9.343, 0.705, 12.411], [10.108, 0.048, 11.174], [5.809, 5.948, 9.035], [5.727, 4.44, 7.099], [1.774, 10.147, 13.069], [9.86, 3.636, 5.699], [4.069, 10.345, 7.438], [7.441, 7.786, 10.052], [2.426, 3.996, 10.98], [7.014, 3.988, 9.569], [2.007, 8.998, 14.227], [3.89, 1.062, 5.095], [5.192, 7.603, 5.883], [6.176, 1.051, 10.539], [0.328, 6.166, 10.014], [3.009, 6.353, 9.145], [1.528, 5.756, 8.981], [2.062, 2.992, 5.448], [9.553, 6.292, 5.857], [6.739, 4.906, 8.257], [4.602, 10.347, 5.892], [10.162, 10.208, 6.325], [0.714, 2.523, 7.635], [4.682, 3.587, 5.011], [3.867, 2.398, 7.354], [3.603, 0.598, 16.304], [2.442, 2.471, 11.53], [0.279, 1.008, 5.528], [8.905, 2.354, 8.692], [8.482, 8.638, 9.164], [3.622, 2.554, 5.734], [9.491, 5.94, 12.283], [5.011, 1.678, 11.492], [6.041, 8.369, 10.703], [6.201, 0.14, 6.06], [4.479, 6.776, 8.727], [8.763, 5.144, 13.501], [0.245, 1.208, 10.162], [4.22, 1.172, 8.38], [3.268, 0.927, 9.67], [7.399, 4.626, 5.123], [4.439, 8.884, 5.185], [8.222, 4.952, 7.57], [5.248, 6.187, 5.089], [5.719, 1.335, 8.99], [1.017, 6.368, 7.565], [5.783, 4.693, 5.506], [9.318, 7.638, 8.193], [9.339, 5.97, 14.809], [10.361, 5.147, 11.19], [3.162, 0.105, 12.356], [3.455, 1.27, 11.262], [1.214, 4.616, 11.886], [8.778, 4.847, 6.024], [6.266, 9.982, 10.871], [7.301, 9.563, 6.563], [8.658, 9.953, 5.784], [1.816, 4.193, 9.426], [10.052, 2.934, 16.474], [10.303, 7.266, 6.949], [7.534, 1.869, 10.858], [10.142, 0.188, 7.879], [4.367, 7.405, 7.254], [8.252, 3.035, 9.993], [7.586, 9.566, 8.165], [0.325, 8.695, 6.295], [10.347, 1.604, 8.647], [0.586, 2.57, 6.02], [9.388, 3.908, 10.735], [6.732, 8.081, 6.16], [9.319, 9.52, 10.216], [0.826, 9.692, 11.856], [8.904, 9.581, 21.917], [5.404, 6.858, 22.116], [1.905, 8.332, 23.502], [7.223, 8.342, 19.856], [3.646, 1.936, 23.926], [0.151, 0.496, 22.396], [5.397, 4.329, 21.919], [0.151, 5.745, 22.403], [0.133, 2.987, 19.817], [5.406, 8.332, 23.506], [3.731, 5.488, 20.254], [7.609, 0.379, 15.506], [7.152, 0.494, 22.403], [1.188, 0.793, 14.104], [7.15, 1.934, 23.931], [4.935, 8.074, 18.574], [0.154, 9.627, 23.869], [1.902, 6.858, 22.114], [5.439, 5.443, 18.229], [8.896, 4.22, 19.814], [1.901, 1.608, 22.11], [0.095, 8.229, 20.093], [8.898, 3.081, 23.507], [1.923, 3.966, 19.773], [2.22, 7.818, 18.927], [8.661, 0.209, 18.238], [3.759, 2.271, 17.543], [3.881, 3.741, 16.315], [1.898, 3.08, 23.503], [7.157, 9.628, 23.879], [1.74, 6.276, 14.208], [7.081, 2.916, 20.248], [3.654, 7.188, 23.926], [1.516, 10.559, 18.071], [3.734, 2.988, 19.567], [5.446, 4.2, 19.787], [1.775, 9.542, 19.786], [3.677, 6.51, 18.358], [0.151, 1.933, 23.927], [3.652, 5.745, 22.401], [8.903, 6.858, 22.115], [1.711, 10.296, 15.959], [10.546, 1.602, 18.249], [8.901, 1.611, 22.114], [8.773, 9.438, 16.433], [10.574, 0.324, 20.174], [3.656, 9.63, 23.877], [0.155, 7.186, 23.93], [3.645, 10.357, 20.197], [8.957, 9.355, 19.801], [5.409, 9.579, 21.921], [5.402, 1.607, 22.117], [7.163, 5.465, 20.249], [8.905, 8.332, 23.504], [7.151, 5.743, 22.404], [0.164, 5.485, 20.285], [1.687, 3.866, 15.034], [3.651, 0.494, 22.4], [7.142, 4.376, 23.88], [1.908, 9.579, 21.916], [1.218, 8.429, 16.534], [5.398, 3.082, 23.505], [7.136, 0.34, 20.297], [10.319, 0.448, 16.267], [5.487, 9.515, 19.764], [8.893, 4.331, 21.922], [7.156, 7.184, 23.931], [1.899, 4.329, 21.92], [0.296, 6.735, 18.635], [0.144, 4.376, 23.876], [3.647, 4.379, 23.877], [9.029, 5.544, 18.334], [9.544, 3.711, 13.955], [7.258, 4.819, 13.227], [9.668, 8.695, 14.78], [10.55, 4.408, 15.576], [4.458, 5.218, 13.878], [0.448, 6.092, 16.54], [9.468, 1.442, 14.36], [5.709, 10.018, 16.049], [4.812, 8.09, 9.672], [3.594, 6.564, 16.336], [9.248, 8.154, 18.0], [3.869, 4.621, 11.101], [7.156, 1.65, 18.811], [7.16, 6.871, 18.258], [1.826, 2.607, 17.992], [8.655, 2.696, 18.376], [7.006, 8.435, 16.552], [0.585, 7.448, 15.06], [5.823, 0.209, 18.107], [5.767, 2.746, 18.088], [5.776, 7.57, 12.054], [5.586, 5.464, 12.044], [3.241, 5.173, 15.156], [1.915, 5.326, 18.366]]}, "notes_on_the_results": {"known_limit": "Where our DFT code holds a lanthanide's 4f shell in the core, it uses pslibrary's PAW files with an added f projector. That projector was set by agreement with VASP, so a repeat in VASP isn't wholly independent. "}, "run_times": ["melt and quench of 2 cells with the learned potential PET-MAD, 64 runs (168 atoms): 1,987 to 5,715 s each on 4 vCPUs (AMD EPYC, Intel Xeon).", "r²SCAN relaxation in our DFT code, 127 runs (168 atoms): 121 to 622 s each on 16 vCPUs (AMD EPYC, Intel Xeon).", "HSE06 single point in our DFT code, 4 runs (168 atoms): 424 to 1,151 s each on 16 vCPUs (AMD EPYC, Intel Xeon)."]}